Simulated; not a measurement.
{"formula": "Pa3UN7", "space_group": "Cmcm", "property": "refractive index and optical absorption", "method": {"name": "r²SCAN by independent particles, moved to HSE06's gap, without excitons, local fields, phonons or spin–orbit coupling", "program": "dft", "known_error": "In our tests on 54 crystals with direct gaps over 1.2 eV, it missed the refractive index measured below the gap by 3% on average, while Abbe numbers were about a quarter too high, and absorption near the edge was often only half the measured."}, "notes": ["The onsets share the error of HSE06's gap. In our three tests on gaps that end in an empty f level, HSE06 without spin–orbit coupling lay 0 to 1.1 eV above the measured optical gap.", "Coordinates of k are in the reciprocal axes of the conventional cell.", "The remaining notes are on the crystal's structure and ground state.", "Few compounds of Pa have been made, so a missing competing phase is likelier than usual.", "In our tests against measurement, r²SCAN bound U₂N₃ too strongly, by 0.12 to 0.15 eV per atom, though it had UN's formation energy right.", "The gap in r²SCAN is typically 20 to 30% too narrow, by our tests.", "With spin–orbit coupling a gap in r²SCAN is usually too narrow, so it needn't be nearer the real one than the gap without."], "caution": "Some of these results are doubtful; see the notes after them.", "values": {"refractive_index_at_long_wavelengths": 3.03, "electronic_permittivity": 9.18, "refractive_index_at_589_nm": 3.31, "refractive_index_at_589_nm_by_polarisation": {"along a": 3.33, "along b": 3.31, "along c": 3.31}, "birefringence_at_long_wavelengths": 0.014, "birefringence_at_589_nm": 0.018, "abbe_number": null, "onset_of_direct_absorption_at_1_per_μm_eV": 2.73, "onset_above_band_gap_eV": 0.39, "onset_of_direct_absorption_at_10_per_μm_eV": 3.09, "direct_absorption_at_589_nm_per_μm": 0, "efficiency_of_an_ideal_solar_cell_0.5_μm_thick_by_direct_absorption_percent": 7.4}, "structure": {"cell": {"a": 7.607, "b": 10.792, "c": 7.588}, "sites": [["Pa", "4a", 0, 0, 0], ["Pa", "8g", 0.2341, 0.261, 0.25], ["U", "4b", 0, 0.5, 0], ["N", "4c", 0, 0.1341, 0.25], ["N", "4c", 0, 0.4037, 0.25], ["N", "4c", 0, 0.871, 0.25], ["N", "16h", 0.2199, 0.3755, 0.5242]], "relaxed_in": "r²SCAN", "starting_structure": "a calculated one from the Alexandria database"}, "ground_state": {"method": "r²SCAN", "program": "dft", "energy_above_hull_meV_per_atom": 13, "magnetic_order": "none"}, "notes_on_the_results": {"notes": ["Every transition is moved up by 0.97 eV, which makes the least direct gap 2.39 eV, as in HSE06. The band gap in HSE06 is 2.35 eV, and without phonons nothing is absorbed between the two.", "The transition across r²SCAN's least direct gap, at the zone-boundary point k = (0, 1, 0), is forbidden or nearly so: its Kane energy 2|p|²/m is under 0.01 eV. The first transition at that point whose mean Kane energy is 1 eV or more lies 0.96 eV higher.", "Direct absorption that is under 1 per μm, but can still matter in a thick piece, begins at the least direct gap of 2.39 eV.", "Some polarisation reaches 1 per μm at 2.72 eV, and at 2.81 eV all of them do, a spread of 0.09 eV. By axis, it is first reached at 2.72 eV along a, 2.81 eV along b and 2.73 eV along c.", "Up to 9 eV, the mean ε₂, smoothed by 0.1 eV, has a peak of 14 at 3.7 eV.", "The mean index rises by 0.3058 from 656 to 486 nm, for an Abbe number of 7.6, which doesn't count, since the crystal absorbs at or near those wavelengths.", "Sunlight (AM1.5G) offers 8.3 mA/cm² above the band gap of 2.35 eV, of which a film 500 nm thick on a mirror, with no reflection at its front, absorbs 4.0. With only the radiative loss of a perfect absorber with that gap, a film's efficiency would be 7.4%.", "With an empty 5f shell, the real absorption can begin far under HSE06's gap. UO₃'s begins about 1 eV under it (Wei et al., Chem. Sci. 16, 6744, 2025), and uranyl salts absorb from 2.5 eV (Skrodzki et al., Sci. Rep. 8, 11629, 2018), though our HSE06 gives UO₂F₂ a gap of 5.0 eV. If p, d or f levels of Pa and uranium form a band edge, spin–orbit coupling mixes them, which can brighten a weak or forbidden transition, though not one that parity forbids, and can shrink the spread between polarisations. r²SCAN misplaces the f levels of Pa and uranium, so the transitions from or to them are unreliable.", "Spin–orbit coupling, which is left out, narrows the least direct gap by 0.06 eV, and may move the onsets by as much."]}, "run_times": {"this_property": ["HSE06 single point with band energies (22 atoms, 48 k-points, bands at 3 k-points): 1.8 min on 16 vCPUs (AMD EPYC).", "r²SCAN single point with independent-particle optics (22 atoms, 60 k-points, 30-point k-mesh for the optics, 251 bands, k·p interpolation between the k-points): 6.5 min on 4 vCPUs (Intel Xeon).", "r²SCAN single point with independent-particle optics (22 atoms, 60 k-points, 1 k-point for the optics, 125 empty bands): 76 s on 4 vCPUs (Intel Xeon).", "Together these used 59 vCPU-minutes."]}}